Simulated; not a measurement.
{"formula": "Pr3Tl5", "space_group": "Cmcm", "property": "optical response and colour of a metal", "method": {"name": "r²SCAN", "program": "our DFT code", "known_error": "In our tests on 21 metals, its reflectance near 633 nm missed the measured one by 4 percentage points in the median, but by 19 to 28 in copper, TiN and AuAl₂, and in an earlier test by 38 in VN."}, "notes": ["The spectrum is that of independent particles, without local fields or spin–orbit coupling. The free electrons' damping isn't calculated, but taken as 0.1 eV. The transitions between bands are smeared by 0.1 eV, and their lifetimes, which would smooth peaks and dips, are left out.", "A reflectance is a flat surface's at normal incidence, and the colour is that of its mirror reflection in daylight. They and ε are means over polarisations. The film is free-standing and has that mean ε, and the sunlight is AM1.5G. The sphere is far smaller than the wavelength, and a value for a range is a mean over photon energy.", "The 4f electrons of Pr are held in the core, so every transition from or to them is missing.", "The lowest plasmon is taken as the first energy at which ε₁ rises through zero with an ε₂ under 2, or under 5 if that zero is sharp. The strongest peak of energy loss can lie far higher. Over 8 eV ε₁ often grazes zero, so the plasmon can be many eV wide, and another zero could have counted. Its energy hasn't been tested against measurement.", "The remaining notes are on the crystal's structure and ground state.", "Pr is calculated as trivalent, with its 4f electrons held in the core, so their moment and levels are left out. Its PAW file is pslibrary's, regenerated with an added f projector that was set by agreement with VASP.", "The ground state's values with spin–orbit coupling are our DFT code's without it, plus the changes that VASP finds in r²SCAN, since our DFT code can't add it with our PAW files that hold 4f electrons in the core."], "values": {"unscreened_plasma_energy_of_free_electrons_eV": 2.65, "least_unscreened_plasma_energy_over_polarisations_eV": 2.41, "polarisation_of_plasmon_and_onset": "along c", "lowest_plasmon_eV": 11.13, "interband_onset_eV": null, "reflectance_percent": {"450 nm": 55, "550 nm": 55, "633 nm": 55, "650 nm": 56}, "permittivity_at_633_nm": {"ε1": -0.4, "ε2": 21}, "interband_ε2": {"0.5 eV": 58, "0.75 eV": 45, "1 eV": 41, "1.25 eV": 31, "1.5 eV": 27, "2 eV": 21, "3 eV": 16, "5 eV": 6.4}, "plasmonic_quality_−ε1/ε2_at_633_nm": 0.02, "colour_CIELAB": {"L*": 79, "a*": 1, "b*": 0, "C*": 1}, "sunlight_absorbed_by_an_opaque_piece_percent": 41, "daylight_through_a_10_nm_film_percent": 21, "width_of_hyperbolic_range_eV": 0.0, "absorption_of_a_small_sphere_in_water_um2_per_um3": {"400 to 700 nm": 14, "700 to 1350 nm": 4.8}, "mean_interband_ε2_from_800_to_2500_nm": 38}, "structure": {"cell": {"a": 10.343, "b": 8.395, "c": 10.699}, "sites": [["Pr", "4c", 0, 0.1284, 0.25], ["Pr", "8e", 0.2971, 0, 0], ["Tl", "4c", 0, 0.5112, 0.25], ["Tl", "8f", 0, 0.1923, 0.5444], ["Tl", "8g", 0.215, 0.7928, 0.25]], "relaxed_in": "r²SCAN", "starting_structure": "a calculated one from the Materials Project"}, "ground_state": {"method": "r²SCAN", "program": "our DFT code", "energy_above_hull_meV_per_atom": 0, "magnetic_order_without_4f_moments": "none"}, "notes_on_the_results": {"notes": ["The free electrons' plasma energy is 2.65 eV (2.7 along a, 2.4 along b and 2.8 along c). The plasmon is given for light polarised along c, where the crystal conducts best. That polarisation's ε₁ first rises through zero at 0.63 eV, but with an ε₂ of 35 that is too damped to count as a plasmon. The lowest zero that is sharp, or has little loss, is the plasmon at 11.13 eV.", "For light polarised along c, the ε₂ of the transitions between bands is already over 1 at 0.3 eV, the lowest energy that is looked at, so no onset is given. A clear window, in which it stays under 1 just above the plasmon, is looked for only where the plasmon lies under 5 eV.", "At 633 nm, by axis, ε is −0.02 + 22i along a, −3.7 + 18i along b and 2.5 + 23i along c.", "The absorption of a small sphere of it in water has no strong, clear peak between 0.5 and 5 eV, but rises to 78 μm² per μm³ by 5 eV. The sphere's plasmon needs ε₁ near −3.5 and a small ε₂.", "From 0.64 eV to 2.31 eV, ε₁ is negative for one polarisation and positive for another. But to count as hyperbolic it has to be larger in size than ε₂ in both, and no such range is 0.05 eV wide. Within that stretch it comes nearest at 1.24 eV, where ε is −7.4 + 30i along a, −3.6 + 33i along b and 6.5 + 31i along c."]}, "run_times": {"this_property": ["Our DFT code, r²SCAN single point with independent-particle optics (16 atoms, 144 k-points, 156 empty bands): 35 min on 16 vCPUs (AMD EPYC)."]}}